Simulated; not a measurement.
{"formula": "SrBiO2Br", "space_group": "Cmcm", "property": "point defect", "of": {"defect": "Ni on Bi's site"}, "method": {"name": "r²SCAN supercell at one k-point, searched from several starting structures in PBEsol, corrected for its size, and set against HSE06's band edges", "program": "VASP 6.6.1, with our DFT code for the band edges and the permittivity, and pydefect 0.10.1 for the correction", "known_error": "Twenty-nine levels of Ti to Cu, nearly all in tetrahedral semiconductors, were 0.2 eV from measured ones on average, but both in gaps of over 3.5 eV were 0.8 too high; formation energies were 0.5 eV off for Schottky and Frenkel pairs, nearly all in halides, and a like calculation of neutral oxygen vacancies was 0.8 eV off."}, "notes": ["Charges from +1 to −3 were calculated, in a supercell of 60 atoms whose images lie 11.3 Å apart. There, at one mean-value k-point, away from Γ, VASP relaxed 19 defect structures with PBEsol, and then, with r²SCAN, the best at each charge that the defect held. A relaxation stops, often at its first step in the second functional, once it is predicted to gain under 4 meV more in the first or 8 meV in the second, and that gain is counted. One that runs out of steps may have up to 50 meV left. The size correction (after Kumagai and Oba) uses a static permittivity of 9.1 to 16.6 by axis.", "The band edges are HSE06's, by our DFT code, 4.3 eV apart. Aligned by the mean electrostatic potential, HSE06's valence-band top lies 0.45 eV below r²SCAN's, and its conduction-band bottom 0.17 eV above r²SCAN's, whose gap is 3.63 eV with the supercell's settings. These values leave out spin–orbit coupling, which narrows the ground state's gap by 0.23 eV. Unless it is said below, a deep level stays put while those edges move, so its depth changes by that edge's shift.", "Only the nearest neighbours are listed, so longer bonds may be left out.", "The remaining notes are on the crystal's structure and ground state.", "With spin–orbit coupling a gap in r²SCAN is usually too narrow, so it needn't be nearer the real one than the gap without."], "caution": "Some of these results are doubtful; see the notes after them.", "values": {"stable_charges": null, "transition_levels": null, "formation_energy_with_fermi_level_at_valence_band_top_eV": null, "formation_energy_with_fermi_level_in_mid_gap_eV": null}, "structure": {"cell": {"a": 5.8, "b": 12.925, "c": 5.674}, "sites": [["Sr", "4c", 0, 0.1029, 0.25], ["Bi", "4c", 0, 0.4217, 0.25], ["O", "8e", 0.268, 0, 0], ["Br", "4c", 0, 0.7555, 0.25]], "relaxed_in": "r²SCAN", "starting_structure": "a measured one from the Crystallography Open Database"}, "ground_state": {"method": "r²SCAN", "program": "our DFT code", "energy_above_hull_meV_per_atom": 0, "magnetic_order": "none"}, "notes_on_the_results": {"notes": ["The defect's levels aren't settled, since at a charge of −3 a run didn't finish or didn't settle.", "The study goes on without counting those runs of the defect, so none of the numbers below is settled. As the Fermi level rises through the gap, the defect's charge goes from +1 to 0, then −1, then −2. (+1/0) lies 0.35 eV above the valence-band top and 3.91 eV below the conduction-band bottom. (0/−1) lies 1.97 eV above the valence-band top and 2.28 eV below the conduction-band bottom. (−1/−2) lies 4.12 eV above the valence-band top and 0.13 eV below the conduction-band bottom.", "At a charge of −1, it has 4 O at 1.87 Å, where Bi had 4 O at 2.20 Å, and lies 1.0 Å off the site. At a charge of −2, with one unpaired electron and 87% of the atoms' spin on one Ni, it has 4 O at 2.00 Å, where Bi had 4 O at 2.20 Å, and lies 0.9 Å off the site. At a charge of 0, with one unpaired electron and 77% of the atoms' spin on one Ni, it has 4 O at 1.80 to 1.87 Å, where Bi had 4 O at 2.20 Å, and lies 1.0 Å off the site. At a charge of +1, with two unpaired electrons and 53% of the atoms' spin on one Ni, it has 4 O at 1.80 Å, where Bi had 4 O at 2.20 Å, and lies 1.0 Å off the site.", "Formation energy, not settled: 0.29 eV with the Fermi level in mid-gap (0.09 eV at the valence-band top and −1.97 eV at the conduction-band bottom), under the conditions of growth that favour the defect most, with chemical potentials, counted from the elements at 0 K, of −1.23 eV for Ni and −2.17 eV for Bi, in equilibrium with O₂ gas at 1000 K and 1 bar, solid Sr₃BiO₃Br₃ (structure by analogy) and solid NiO from the Materials Project. Where the energy is below zero, the defect would form until it had moved the Fermi level.", "At a charge of 0 the defect can capture an electron from the conduction-band bottom, which frees 2.28 eV. Its luminescence isn't settled, since its levels aren't, so these numbers are only for information. The atoms then move, by 2.7 amu^½ Å in mass-weighted distance, and give 0.75 eV to phonons, so the emission peaks at 1.53 eV. Of that relaxation, 0.30 eV is the correction for the cell's size, mostly for the ions' polarisation beyond it. The motion and its forces are only those within the cell. By the forces that set off that motion, the phonons' mean energy is 56 meV, and so the Huang–Rhys factor is 13. That makes the band 0.48 eV wide at half its height in the cold, and 0.54 eV at 300 K. The two states' parabolas cross 0.79 eV up, which is the classical barrier to capture without light. Any error in HSE06's gap passes into these energies.", "At a charge of −3 at least one starting structure didn't settle, or rearranged the whole cell, and is left out. Where Ni has a partly filled d or f shell, its levels are less sure, since r²SCAN misplaces such a shell. At a charge of −3 a state with two unpaired electrons lay lowest in PBEsol, but had some of its charge in a band. So the one that was kept, with no unpaired electrons, may be an excited state, and that charge more stable than it seems. That near the conduction-band bottom, and at so high a charge, (−1/−2) may not lie in the gap at all, given the error of the correction for the cell's size.", "The remaining notes are on the crystal's structure and ground state.", "Without spin–orbit coupling, a wide gap in r²SCAN of an oxide of Bi is typically within about 10% of the measured edge of absorption."]}, "run_times": {"this_property": ["Our DFT code, r²SCAN single point (10 atoms, 48 k-points): 7 s on 4 vCPUs (AMD EPYC).", "Our DFT code, HSE06 single point with band energies (10 atoms, 36 k-points, bands at 2 k-points): 43 s on 16 vCPUs (Intel Xeon).", "Our DFT code, r²SCAN single point with band energies (10 atoms, 90 k-points, bands at 4 k-points): 9 s on 4 vCPUs (Intel Xeon).", "Our DFT code, r²SCAN DFPT Γ-point phonons, permittivity and Born charges with their ground state (10 atoms, 48 k-points, further k-points of its own for the field's response): 22 s on 16 vCPUs (AMD EPYC).", "pydefect, finite-size charge corrections, 23 runs: 1 to 3 s each on 4 vCPUs, summing to 47 s.", "Its runs, timed or not, include those on the perfect crystal, and any on an element, but not those behind its hull of competing phases."]}}